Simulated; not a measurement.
{"formula": "Th3Bi4", "space_group": "I-43d", "property": "piezoelectric response", "method": {"name": "r²SCAN+rVV10, from the Berry phases and stresses of strained cells, the Born charges and the vibrations at Γ, at 0 K, with the response to a field in r²SCAN", "program": "dft", "known_error": "In our tests of r²SCAN on three crystals like wurtzite, d₃₃ was 2 to 20% from the measured one, and a soft crystal's coefficients, or those whose electrons' and atoms' parts largely cancel, can be much further off."}, "notes": ["The coefficients are the independent ones of one domain, in Voigt's notation, with x along a and y in the plane of a and b. e is for a held strain, and d for a free crystal. Both change sign in the inverted crystal.", "The remaining notes are on the crystal's structure and ground state.", "Without spin–orbit coupling, the gap in r²SCAN+rVV10 of a compound of Pb, Bi or Po can be far wider than the real one, as it is in PbTe and Bi₂Te₃.", "With spin–orbit coupling a gap in r²SCAN+rVV10 is usually too narrow, so it needn't be nearer the real one than the gap without."], "caution": "Some of these results are doubtful; see the notes after them.", "values": {"largest_longitudinal_e_C_per_m2": 0.33, "largest_longitudinal_d_pC_per_N": 4.4, "largest_shear_d_pC_per_N": 7.6, "size_of_hydrostatic_d_pC_per_N": 0.0, "largest_longitudinal_g_mV_m_per_N": 12.7, "largest_thickness_coupling_k2_percent": 0.2, "largest_shear_thickness_coupling_k2_percent": 0.6, "largest_clamped_film_e31f_C_per_m2": 0.34, "largest_harvesting_figure_GPa": 0.35, "e_C_per_m2": {"e14": -0.29}, "d_pC_per_N": {"d14": -7.6}, "elastic_constants_GPa": {"C11": 140, "C12": 45.5, "C44": 37.7}}, "structure": {"cell": {"a": 9.616}, "sites": [["Th", "12a", 0.375, 0, 0.25], ["Bi", "16c", 0.0791, 0.0791, 0.0791]], "relaxed_in": "r²SCAN+rVV10", "starting_structure": "a calculated one from the Materials Project"}, "ground_state": {"method": "r²SCAN+rVV10", "program": "dft", "energy_above_hull_meV_per_atom": 0, "magnetic_order": "none"}, "notes_on_the_results": {"notes": ["The longitudinal e is largest in size along [111], at −0.33 C/m². Of that, −0.36 comes from the electrons with the atoms held, and +0.03 from the atoms' shifts.", "A plate's most nearly longitudinal thickness vibration has a coupling k² of up to 0.2%, with the plate's normal along [111]. Along it, the static permittivity with the cell held is 38.6, and the stiffness against stretching is 127 GPa. A shear thickness vibration's k² is up to 0.6%, with the normal along [110]. Its motion is along (x, y, z) = (0.00, 0.00, 1.00), with an e of 0.29 C/m² in size and a stiffness at zero field of 37.7 GPa. The static permittivity along that normal is 38.6.", "In a film that its substrate holds in the plane, the transverse coefficient e₃₁,f, which is the charge on its faces for a stretch in the plane, is up to 0.34 C/m² in size, with the film's normal along (x, y, z) = (0.42, 0.42, 0.81). With that normal, e₃₁,f is +0.34 C/m² for a stretch along (x, y, z) = (0.71, −0.71, 0.00), against +0.11 for one across that. Of the +0.34, +0.37 comes from the electrons with the atoms held, and −0.03 from the atoms' shifts. The harvesting figure e₃₁,f²/ε is up to 0.35 GPa, with the normal along (x, y, z) = (0.42, 0.42, 0.81), where the film's relative permittivity is 38.7.", "In size, the largest longitudinal d is 4.4 pC/N, along [111]. The largest voltage coefficient g of a plate with electrodes on its faces, which is d over the free crystal's permittivity, both along its normal, is 12.7 mV m/N, along [111]. The largest shear coefficient of any cut is 7.6 pC/N in size, with the field along [001], and the shear in the plane normal to the field. The crystal isn't polar, so an equal pressure on all sides gives no polarisation.", "Spin–orbit coupling closes the gap in r²SCAN+rVV10, so these values, which leave it out, may be far off.", "The remaining notes are on the crystal's structure and ground state.", "Spin–orbit coupling takes the ground state's density of states at the Fermi level from 0.00 to 0.03 per eV per atom."]}, "run_times": {"this_property": ["r²SCAN+rVV10 finite-difference Γ-point phonons with their ground state (14 atoms, 5×5×5 k-mesh): 1.7 min on 16 vCPUs (AMD EPYC).", "r²SCAN DFPT permittivity and Born charges with their ground state (14 atoms, 5×5×5 k-mesh, further k-points of its own for the field's response): 58 s on 16 vCPUs (AMD EPYC).", "r²SCAN+rVV10 single point with Berry-phase polarisation (14 atoms, 6×6×6 k-mesh): 41 s on 4 vCPUs (AMD EPYC).", "r²SCAN+rVV10 single point with Berry-phase polarisation, 2 runs (14 atoms, 6×6×6 k-mesh): 30 to 35 s each on 16 vCPUs (AMD EPYC).", "Together these used 63 vCPU-minutes."]}}